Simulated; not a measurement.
{"formula": "HfZrO4", "space_group": "Cmmm", "property": "point defect", "of": {"defect": "In on Zr's site"}, "method": {"name": "r²SCAN supercell at one k-point, searched from several starting structures in PBEsol, corrected for its size, and set against HSE06's band edges, with the energies of the states that are stable or nearly so from a larger supercell of 144 atoms", "program": "VASP 6.6.1, with our DFT code for the band edges and the permittivity, and pydefect 0.10.1 for the correction", "known_error": "Twenty-four acceptors' levels were 0.26 eV from measured ones on average, and mostly too deep, and localised holes were up to 0.8 eV too deep; formation energies were 0.5 eV off for Schottky and Frenkel pairs, nearly all in halides, and a like calculation of neutral oxygen vacancies was 0.8 eV off; those tests had no larger supercell, with which 21 acceptors' error fell from 0.22 to 0.16 eV."}, "notes": ["Charges from +1 to −1 were calculated, in a supercell of 72 atoms whose images lie 9.7 Å apart. There, at one mean-value k-point, away from Γ, VASP relaxed 14 defect structures with PBEsol, and then, with r²SCAN, the best at each charge that the defect held. A relaxation stops, often at its first step in the second functional, once it is predicted to gain under 4 meV more in the first or 8 meV in the second, and that gain is counted. One that runs out of steps may have up to 50 meV left. The size correction (after Kumagai and Oba) uses a static permittivity of 27 to 32 by axis.", "No charge more negative than −1 was calculated, so any level at which this In takes electrons into its own s shell is missing. Only the nearest neighbours are listed, so longer bonds may be left out. HSE06 often makes so wide a gap too narrow, by a few tenths of an eV or, in the widest, by over 2 eV, so levels may lie further from one edge or both than is given, and one just inside the true gap may be missed. The edges' error also passes into the formation energies of charged states, and of those with a shallow or localised carrier.", "The remaining notes are on the crystal's structure and ground state.", "The gap in r²SCAN is typically 20 to 30% too narrow, by our tests."], "caution": "Some of these results are doubtful; see the notes after them.", "structure": {"cell": {"a": 6.856, "b": 6.871, "c": 3.238}, "sites": [["Hf", "2a", 0, 0, 0], ["Zr", "2c", 0.5, 0, 0.5], ["O", "4g", 0.3043, 0, 0], ["O", "4j", 0, 0.1935, 0.5]], "relaxed_in": "r²SCAN", "starting_structure": "a calculated one from the Materials Project"}, "values": {"host_band_gap_eV": 5.3, "stable_charges": [0, -1], "further_charges_may_be_stable": true, "transition_levels": [{"charges": "0/-1", "above_valence_band_eV": 0.63, "below_conduction_band_eV": 4.67, "kind": "hole localised at the defect"}], "formation_energy_with_fermi_level_at_valence_band_top_eV": {"+1": 2.2, "0": 1.85, "-1": 2.48}, "formation_energy_with_fermi_level_in_mid_gap_eV": -0.17, "growth_for_these_energies": {"favours_the_defect": "most", "chemical_potentials_from_elements_at_0_K_eV": {"In": -2.98, "Zr": -9.03}, "in_equilibrium_with": ["the phases into which the crystal would decompose, in its place", "O₂ gas at 1000 K and 1 bar", "solid ZrO₂ from the Materials Project", "solid In₂O₃ from the Materials Project"]}, "unpaired_electrons": {"0": 1, "-1": 0}, "capture_of_a_carrier": {"charge_before": 0, "captures": "electron", "zero_phonon_line_eV": 4.67, "relaxation_energy_eV": 1.27, "mean_phonon_energy_meV": 48, "huang_rhys_factor": 26.3, "classical_barrier_to_nonradiative_capture_eV": 2.27, "emission_peak_if_radiative_eV": 3.4, "emission_width_at_300_K_eV": 0.68}}, "ground_state": {"method": "r²SCAN", "program": "our DFT code", "energy_above_hull_meV_per_atom": 52, "magnetic_order": "none"}, "notes_on_the_results": {"notes": ["Aligned by the mean electrostatic potential, HSE06's valence-band top lies 0.70 eV below r²SCAN's, and its conduction-band bottom 0.43 eV above r²SCAN's, whose gap is 4.17 eV with the supercell's settings. These values leave out spin–orbit coupling, which hardly changes the ground state's gap. Unless it is said below, a deep level stays put while those edges move, so its depth changes by that edge's shift.", "With r²SCAN, VASP also relaxed the states that are stable or nearly so in a larger supercell, of 144 atoms whose images lie 13.7 Å apart, and corrected them likewise. That changed their energies by 0.00 eV at 0 with the hole trapped and +0.02 eV at −1. The results include those changes, while the structures, the relaxation that follows a capture and any other state's energy are the first cell's. Counting from the valence-band top, the first cell alone gave (0/−1) at 0.61 eV.", "At the level (0/−1) the hole is localised on a single O (one with 1 Hf, 1 In and 1 Zr neighbours). Its energy is taken from the orbital that it empties, in the distorted cell with that orbital filled, since r²SCAN would spread it out, and moves with the valence-band top from r²SCAN to HSE06. It isn't known whether the defect can turn positive, since no starting structure put a second hole into the first one's distortion.", "At a charge of −1, it has 6 O at 2.14 to 2.17 Å, where Zr had 6 O at 2.10 Å. At a charge of 0 the defect has the localised hole. 77% of its orbital is on one O. The O's bond to Hf, of 2.03 Å, lengthens by 0.16 Å, its bond to Zr, of 2.07 Å, lengthens by 0.19 Å, and its bond to In, of 2.17 Å, lengthens by 0.06 Å.", "At a charge of +1 it or the atoms near it can rearrange, but the best such structure that was found misses being stable by 0.35 eV where it comes nearest: it has 6 O at 2.03 to 2.32 Å, where Zr had 6 O at 2.10 Å, and lies 0.3 Å off the site, and one O atom has moved 1.1 Å off its site, and two O have formed a bond of 1.52 Å.", "These energies put the crystal 52 meV per atom above its competing phases of other formulas, so it is taken as level with them, which narrows the chemical potentials' range or fixes them.", "At a charge of 0 the defect can capture an electron from the conduction-band bottom, which frees 4.67 eV. The atoms then move, by 3.3 amu^½ Å in mass-weighted distance, and give 1.27 eV to phonons, so the emission peaks at 3.40 eV. Of that relaxation, 0.38 eV is the correction for the cell's size, mostly for the ions' polarisation beyond it. The motion and its forces are only those within the cell. By the forces that set off that motion, the phonons' mean energy is 48 meV, and so the Huang–Rhys factor is 26. That makes the band 0.58 eV wide at half its height in the cold, and 0.68 eV at 300 K. The two states' parabolas cross 2.3 eV up, which is the classical barrier to capture without light. Any error in HSE06's gap passes into these energies. Stiff modes rule the phonons' mean energy, so the Huang–Rhys factor is a lower bound. The electron is taken from its band's edge, though by this method it first traps itself in this crystal, by 0.37 eV, which would lower the zero-phonon line by as much. In our tests in GaN, this method's emission peaks were 0.15 to 0.9 eV too low.", "By this method a hole also traps itself in the perfect crystal, by 0.34 eV, so no more than the rest of its depth binds it to the defect.", "O₂ is taken as no richer than at 1000 K and 1 bar, and all else is at 0 K. With the Fermi level less than 2.82 eV below the conduction-band bottom its energy is below zero, so it would form until it had pushed the Fermi level back. No growth is in equilibrium with so unstable a crystal. Its own atoms' chemical potentials are on average 0.05 eV higher than those that are used, and one element's may be many times that, which would shift the formation energies, but not the levels.", "The functionals r²SCAN, HSE06 and DD-RSH-CAM agree that this defect can turn negative (an acceptor level), but not on whether it can also turn positive (a donor level): in r²SCAN it is stable at a charge of 0 and −1; in HSE06 and DD-RSH-CAM at +1, 0 and −1. A level counts here however deep it is, and needn't dope the crystal. Further charges may be stable in each. Of the levels that can be compared, (0/−1) differs most: r²SCAN, HSE06 and DD-RSH-CAM put it 12%, 7% and 22% of the way up their gaps, and differ by 15% of the gap. These results aren't independent: each hybrid starts from r²SCAN's structures and spins and tries no other charge, and r²SCAN takes HSE06's band edges.", "Across a series of dopants on Zr's site in this crystal, r²SCAN, HSE06 and DD-RSH-CAM agree on the trend of the levels that all three give as values. Among 10 dopants, 11 pairs of those levels have the same charges and lie at least 5% of the gap apart in some functional, and all three put 11 of these pairs in the same order. That leaves out any level that one of them doesn't settle, on which they may agree less. On whether a dopant can turn positive, negative, both or neither anywhere in the gap, they agree for 6 of the 8 whose stable charges all three give.", "The remaining notes are on the crystal's structure and ground state.", "Another structure of this formula, one from the Materials Project in space group I4_1md, lies 15 meV per atom below the crystal."]}, "run_times": {"this_property": ["Our DFT code, r²SCAN single point (6 atoms, 128 k-points): 6 s on 4 vCPUs (AMD EPYC).", "Our DFT code, HSE06 single point (6 atoms, 64 k-points): 6 s on 16 vCPUs (AMD EPYC).", "Our DFT code, r²SCAN single point with band energies (6 atoms, 216 k-points, bands at 4 k-points): 4 s on 4 vCPUs (AMD EPYC).", "Our DFT code, r²SCAN DFPT Γ-point phonons, permittivity and Born charges with their ground state (6 atoms, 128 k-points, further k-points of its own for the field's response): 28 s on 4 vCPUs (AMD EPYC).", "pydefect, finite-size charge corrections, 21 runs: 2 to 3 s each on 4 vCPUs, summing to 52 s.", "Its runs, timed or not, include those on the perfect crystal, and any on an element, but not those behind its hull of competing phases."]}}